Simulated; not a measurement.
{"formula": "CoAs3", "space_group": "Im-3", "property": "the optical frequencies, with the atoms that move in each", "method": {"name": "lattice dynamics at Γ, starting from the crystal as relaxed in BEEF-vdW", "program": "VASP 6.6.1", "run_in": "BEEF-vdW", "as_run": ["VASP calculated the vibrations at Γ from displacements in BEEF-vdW, for the relaxed crystal."], "in_general": "The harmonic frequencies at the zone centre of the primitive cell are calculated in the ground state's own method and magnetic order, for a metal or an insulator. They leave out the longitudinal shift, anharmonicity and the rest of the zone, so they can't show that a crystal is stable. Against 15 or more crystals' measurements, r²SCAN's and HSE06's highest frequency was typically 2 or 3% off, more if soft. Our DFT code gives the force constants, or VASP the forces on displaced atoms, from which our own scripts take them. The scripts impose the crystal's symmetry and the acoustic sum rule, and find the modes."}, "notes": ["VASP calculated the vibrations at Γ from displacements in BEEF-vdW, for the relaxed crystal."], "structure": {"cell": {"a": 8.319}, "sites": [["Co", "8c", 0.25, 0.25, 0.25], ["As", "24g", 0, 0.151, 0.3421]], "relaxed_in": "BEEF-vdW", "starting_structure": "a measured one from the Crystallography Open Database"}, "values": {"lowest_optical_vibration_at_Γ_in_cm⁻¹": 113, "highest_vibration_at_Γ_without_the_longitudinal_shift_in_cm⁻¹": 297}, "notes_on_the_results": {"notes": ["Optical vibrations at Γ in cm⁻¹, each with the element that has the largest share of its kinetic energy: 113 (×3, 97% As), 119 (×3, 100% As), 153 (63% As), 153 (×3, 86% As), 160 (×3, 100% As), 173 (×2, 61% As), 184 (×2, 100% As), 194 (×3, 89% As), 201 (100% As), 202 (×3, 100% As), 226 (×3, 61% As), 236 (×3, 100% As), 241 (100% As), 248 (×2, 100% As), 269 (×3, 77% Co), 278 (63% Co), 284 (×3, 61% Co), 290 (×2, 61% Co), 297 (×3, 74% Co).", "Each element's frequency in cm⁻¹, if one of its atoms moved in every primitive cell, all in step, with the other atoms held, as a root mean square over sites and directions: Co 254 and As 193. The root mean square of all the frequencies at Γ, with the three acoustic ones as zero, is 210 cm⁻¹."]}, "run_times": {"this_calculation": ["VASP, BEEF-vdW forces in one displaced cell for Γ phonons, 5 runs (16 atoms, 7×7×7 k-mesh): 15 to 39 min each on 16 vCPUs, summing to 2.4 h."]}}